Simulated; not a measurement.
{"formula": "Cs2NaCoCl6", "space_group": "Immm", "property": "a calculation that gave no result", "of": {"calculation": "a search for hops corrected in HSE06", "settings": {"ion": "Na", "by": "interstitial", "directions": 1}}, "method": {"name": "a search for hops corrected in HSE06, for the crystal as relaxed in r²SCAN+U+rVV10 (U = 2.3 eV on Co)", "program": "dft"}, "notes": ["The remaining notes are on the crystal's structure and ground state.", "In our tests on five chlorides and bromides, the gap in r²SCAN with a U was up to 1.5 eV too narrow.", "r²SCAN+U+rVV10 can choose the wrong magnetic order, or give one to a crystal that really has none.", "With a U, an order of the d orbitals can distort a crystal far more than it really does."], "structure": {"cell": {"a": 7.197, "b": 7.238, "c": 10.266}, "sites": [["Cs", "4i", 0, 0, 0.2503], ["Na", "2b", 0, 0.5, 0.5], ["Co", "2d", 0.5, 0, 0.5], ["Cl", "4j", 0.5, 0, 0.2659], ["Cl", "8n", 0.2311, 0.2677, 0]], "relaxed_in": "r²SCAN+U+rVV10 (U = 2.3 eV on Co)", "starting_structure": "a calculated one from the Alexandria database"}, "ground_state": {"method": "r²SCAN+U+rVV10", "program": "dft", "energy_above_hull_meV_per_atom": 31, "magnetic_order": "antiferromagnetic"}, "notes_on_the_results": {"notes": ["No barrier is given for interstitial Na, since in the saddle's supercell, atoms over 4.5 Å from the interstitial ended with their orbitals filled otherwise than in the perfect crystal. The search ran in the learned potential PET-OMat, in a supercell of 80 atoms that repeats every 14.4 Å, with the crystal's lattice held. The interstitial is made by adding Na⁺, against a uniform background charge. The lattice is r²SCAN+U+rVV10's, and HSE06's own could give another barrier. Nothing is added to HSE06 for the dispersion forces that the ground state's method has. r²SCAN+U+rVV10 by the DFT code ran first, and put the saddle that seems to limit the path at 0.58 eV above one form of the interstitial, which needn't be the lowest in r²SCAN+U+rVV10, with no correction for the cell's size. That isn't HSE06's value. As the potential relaxes it, without DFT, the interstitial can rest in several forms. Form A is at (0.00, 0.00, 0.50), with 4 Cl at 2.59 Å and 2 Cs at 3.13 Å. Form B, which is 0.01 eV higher, is at (0.00, 0.00, 0.00), with 4 Cl at 2.59 Å and 2 Cs at 3.12 Å. Form C, which is 0.01 eV higher, is at (0.25, 0.75, 0.25), with 4 Cl at 2.59 Å and 2 Cs at 3.11 Å. Form D, which is 0.01 eV higher, is at (0.25, 0.25, 0.25), with 4 Cl at 2.59 Å and 2 Cs at 3.11 Å. In HSE06, with the potential's correction for the cell's size, form D is the lowest, and form C is 0.02 eV higher, form B is 0.06 eV higher and form A is 0.13 eV higher. Energies are counted from the interstitial's lowest form, and the potential's values, with the same correction for the cell's size, are in brackets. Those values, all of the potential's other figures below and the lengths of the hops come from structures that the potential relaxed and DFT didn't. The interstitial's hop calculated in HSE06 is one from form D to form C, of 3.60 Å along a, with its saddle at 0.47 eV (0.43). The potential's own energies, on structures that it relaxed and DFT didn't, give 0.43 eV. Taken as they stand, DFT's give a path along a at 0.47 eV, which includes −0.10 eV for the cell's size, from structures that the potential relaxed and DFT didn't. That figure fails a check, so it may be far off, and doesn't count as a value. In the supercell the potential has 0.54 eV for the saddle that limits its own easiest path, and on the same structures, with no atom moved, a second potential, MACE-MPA-0, has 0.41 eV.", "The remaining notes are on the crystal's structure and ground state.", "The crystal's structure is within 0.1 Å of space group Fm-3m.", "The crystal's relaxation began in space group Fm-3m with 10 atoms in the primitive cell, and didn't keep that symmetry."]}, "run_times": {"this_calculation": ["HSE06 single point, 2 runs (20 atoms, 8 k-points, spin-polarised): 39 s to 1.7 min each on 16 vCPUs (Intel Xeon).", "HSE06 single point, 10 runs (81 atoms, 1 k-point, spin-polarised, charged cell): 7.5 to 19 min each on 32 vCPUs (Intel Xeon), summing to 1.8 h.", "r²SCAN+U+rVV10 single point (20 atoms, 8 k-points, spin-polarised): 13 s on 4 vCPUs (AMD EPYC).", "r²SCAN+U+rVV10 single point, 10 runs (81 atoms, 1 k-point, spin-polarised, charged cell): 28 s to 4.4 min each on 16 vCPUs, summing to 17 min.", "The learned potential PET-OMat, relaxations and nudged elastic bands for an interstitial's hops, then single points of the smaller cell in MACE-MPA-0 (81 atoms, at least 11 paths, minima and saddles relaxed again with 321 atoms): 5.9 min on 16 vCPUs (Intel Xeon).", "The learned potential PET-OMat, finite-difference Hessian to precondition DFT's steps, 5 runs (81 atoms): 66 to 80 s each on 4 vCPUs (AMD EPYC), summing to 6.3 min.", "Together these used 63 vCPU-hours."]}}